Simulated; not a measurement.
{"formula": "Li4MnPtO6", "space_group": "C2", "property": "magnetic ordering temperature, exchange couplings and magnons", "method": {"name": "r²SCAN+U (U = 1.7 eV on Mn) fit to collinear orders' energies, with a classical Monte Carlo", "program": "The DFT code and UppASD 6.0.2", "known_error": "On oxides and fluorides with a U it was mostly too low, and came within a quarter of the measured ordering temperature for 7 of 9 in our first test but only 1 of 11 in a second, where it gave 0.1 to 2 times the measured one, and it was far too high for a ferromagnetic iodide."}, "notes": ["These values belong to the calculated collinear order, which may well not be the real one, and another order would have others.", "The couplings are from the energies of collinear orders, with the relaxed crystal held. 10 runs were made, in cells of up to 24 atoms. The k-meshes have 48 to 50 points.", "They are fitted to E = −Σ J e·e over pairs of unit vectors, so a positive J favours parallel spins. There are 5 couplings, out to 6.5 Å, which take in those of longer bonds. They have as many terms as there are energies, so nothing tests the fit.", "The Curie–Weiss temperature is much rougher than an ordering temperature, and can have the wrong sign where couplings compete.", "A coupling's neighbours are the number of such pairs that an atom of its first site has, on average.", "With the same couplings, quantum spins S would have mean-field and Curie–Weiss temperatures (S + 1)/S times as large as these classical ones.", "With a U the couplings and magnons may still be too strong. Classical spins order too low, which can hide that in the temperature.", "The values leave out spin–orbit coupling.", "The remaining notes are on the crystal's structure and ground state.", "In our tests on oxides, the gap in r²SCAN with a U missed measured ones by 0.5 eV on average, and was about as often too wide as too narrow.", "r²SCAN+U can choose the wrong magnetic order, or give one to a crystal that really has none."], "caution": "The crystal's structure or ground state is in some doubt; see the notes after the results.", "structure": {"cell": {"a": 5.043, "b": 8.732, "c": 5.048, "beta": 109.55}, "sites": [["Li", "2a", 0, 0, 0], ["Li", "2a", 0, 0.3239, 0], ["Li", "2a", 0, 0.6565, 0], ["Li", "2b", 0, 0.161, 0.5], ["Mn", "2b", 0, 0.4939, 0.5], ["Pt", "2b", 0, 0.8275, 0.5], ["O", "4c", 0.227, 0.6529, 0.7316], ["O", "4c", 0.237, 0.4899, 0.2725], ["O", "4c", 0.2399, 0.3402, 0.73]], "relaxed_in": "r²SCAN+U (U = 1.7 eV on Mn)", "starting_structure": "a calculated one from the Open Quantum Materials Database"}, "values": {"curie_temperature_K": 5.3, "mean_field_temperature_K": 8.1, "curie_weiss_temperature_K": 8.1, "model_keeps_the_order": true, "magnon_bandwidth_meV": 2.5, "spin_wave_stiffness_meV_Å2": 3.3, "exchange_stiffness_pJ_per_m": 0.04, "mean_spins_with_what_they_induce_μB": {"Mn": 3.0}, "chief_couplings": [{"pair": "Mn–Mn", "distance_Å": 5.04, "neighbours": 2, "J_meV": 0.36}, {"pair": "Mn–Mn", "distance_Å": 5.04, "neighbours": 4, "J_meV": 0.31}, {"pair": "Mn–Mn", "distance_Å": 5.04, "neighbours": 2, "J_meV": 0.16}, {"pair": "Mn–Mn", "distance_Å": 5.82, "neighbours": 2, "J_meV": -0.17}, {"pair": "Mn–Mn", "distance_Å": 6.51, "neighbours": 4, "J_meV": 0.05}]}, "ground_state": {"method": "r²SCAN+U", "program": "dft", "energy_above_hull_meV_per_atom": 5, "magnetic_order": "ferromagnetic", "kind_of_order_is_decided_in_this_method": false}, "notes_on_the_results": {"notes": ["All of one atom's couplings add up to: Mn +2.10 meV.", "In the model this order is stable against every small turn, so no spiral, canting or other order lies lower.", "The magnons are from linear spin-wave theory without anisotropy. Their stiffness is the geometric mean of three principal values that run from 0.46 to 9.0 meV Å².", "The remaining notes are on the crystal's structure and ground state.", "The magnetic order is undecided, since the lowest states are too close to rank with confidence.", "The gap depends on the order: in r²SCAN+U and on the same k-points, another state, with opposed spins and no net moment, has a gap that is 0.27 eV wider."]}, "run_times": {"this_property": ["r²SCAN+U single point, 6 runs (24 atoms, spin-polarised): from 29 s to 63 s (both of those: 50 k-points) on 4 vCPUs (Intel Xeon), summing to 4.4 min.", "r²SCAN+U single point, 4 runs (24 atoms, 48 k-points, spin-polarised): 8 to 22 s each on 16 vCPUs, summing to 63 s.", "UppASD, classical Heisenberg Monte Carlo temperature scan with the model's ground state and spin waves (1 spin and 7 couplings per cell, supercells of some thousands of spins): 30 s on 16 vCPUs (AMD EPYC).", "Together these used 42 vCPU-minutes."]}}